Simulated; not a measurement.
{"formula": "Cu5Ge", "space_group": "R32", "property": "orbital make-up of the electronic states", "method": {"name": "r²SCAN, with Löwdin's projections of the states", "program": "our DFT code", "known_error": "In our tests on 61 crystals, our DFT code and VASP agreed within 0.05 eV on a centre and 1 point on a share nine times in ten, but another choice of orbitals often changes a share by 10 to 60% of itself, and typically moves a centre by 0.1 eV, or by 0.3 for an early metal's d and 0.7 for a metal's p."}, "notes": ["Our DFT code projects the states on free atoms' orbitals, made orthogonal by Löwdin's method, and our own script averages over energy, so counts and shares are approximate.", "A shell's centre is the mean energy of the middle 80% of its filled states, over all its element's atoms, and its marks are the means around their 10% and 90% points. Its count includes its share of the bonds, so a formally empty shell has one too.", "Energies are from the Fermi level, and states are counted down to −12 eV, or −17 for Ge 4s and Ge 4p. A shell may have gaps between its marks, so its centre is a mean and needn't be a level. Weight in a distant band can pull a mark far out, and the centre too.", "Densities of states are of both spins, and are converged to about 5%, except beside narrow peaks and in dips. Those at the Fermi level are averaged over about 0.1 eV, so beside a steep edge they take in its tail."], "caution": "Some of these results are doubtful; see the notes after them.", "structure": {"cell": {"a": 4.46, "c": 12.546}, "sites": [["Cu", "6c", 0, 0, 0.1667], ["Cu", "9d", 0.3321, 0, 0], ["Ge", "3b", 0, 0, 0.5]], "relaxed_in": "r²SCAN", "starting_structure": "a calculated one, made by putting other elements into a structure from the Materials Project or the Crystallography Open Database and relaxing it with the learned potential PET-OMat"}, "values": {"filled_shells": {"Cu 3d": {"electrons_per_atom": 9.8, "centre_eV": -3.32, "lower_mark_eV": -4.8, "upper_mark_eV": -2.1}, "Ge 4s": {"electrons_per_atom": 1.6, "centre_eV": -9.36, "lower_mark_eV": -11.5, "upper_mark_eV": -1.8}, "Ge 4p": {"electrons_per_atom": 3.4, "centre_eV": -4.59, "lower_mark_eV": -7.4, "upper_mark_eV": -0.9}}, "states_at_the_fermi_level_per_eV_per_atom": 0.29, "mean_states_per_eV_per_atom_in_ranges_from_the_fermi_level": {"−1.5 to 0 eV": 0.34, "−0.3 to 0 eV": 0.31, "0 to 0.3 eV": 0.25, "0 to 1.5 eV": 0.25}, "shares_at_the_fermi_level_percent": {"Cu 3d": 28, "Ge 4p": 20, "Ge 4s": 5, "the rest": 46}, "states_at_the_fermi_level_per_eV_per_atom_of_its_element": {"Cu 3d": 0.098, "Ge 4s": 0.093, "Ge 4p": 0.35}}, "ground_state": {"method": "r²SCAN", "program": "our DFT code", "energy_above_hull_meV_per_atom": 9, "magnetic_order": "none"}, "notes_on_the_results": {"notes": ["Within 1.5 eV of the Fermi level the density of states, per eV and atom and averaged over about 0.1 eV, is highest (0.50) at the lower end of that range. Within 1.5 eV of the Fermi level it is lowest (0.16) at +1.35 eV.", "The rest of the states lies in shells that aren't named, such as most elements' outer s, or in no orbital, as between the atoms. At the Fermi level it is so large that the named shells are a poor description. Most metals' empty p shells aren't projected on, so their neighbours' counts and shares take in part of that weight."]}, "run_times": {"this_property": ["Our DFT code, r²SCAN single point with density of states (6 atoms, 10×10×10 k-mesh, 18×18×18 k-mesh for the density of states): 23 s on 16 vCPUs (AMD EPYC)."]}}